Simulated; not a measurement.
{"formula": "Ti2V2C3", "space_group": "C2/m", "property": "Bader charges", "method": {"name": "r²SCAN, with Bader's analysis of the density", "program": "our DFT code", "known_error": "In our tests on over 100 crystals, our DFT code's and VASP's mean charges of an element differed by 0.01 e in the median, and by about 0.3 e at most, in perchlorates, where our DFT code's match a calculation with all the electrons."}, "notes": ["Sites are numbered by element in the order of the structure's list, and are given only where an element's atoms differ by 0.05 e or more.", "A Bader charge is not an oxidation state: in a salt it's usually smaller, and in an alloy it also counts how the atoms share the space.", "Our own script averages the atoms' charges, and gives any maximum of the density on a bond between two like atoms of a non-metal or metalloid to those atoms.", "Electrons between the atoms, as in an electride, count as an atom's unless the density has a maximum there."], "caution": "The crystal's structure or ground state is in some doubt; see the notes after the results.", "structure": {"cell": {"a": 10.795, "b": 3.04, "c": 5.107, "beta": 115.81}, "sites": [["Ti", "4i", 0.372, 0, 0.7075], ["V", "4i", 0.135, 0, 0.8261], ["C", "2a", 0, 0, 0], ["C", "4i", 0.2672, 0, 0.2547]], "relaxed_in": "r²SCAN", "starting_structure": "a calculated one from the Alexandria database"}, "values": {"mean_charges_e": {"Ti": 1.62, "V": 1.24, "C": -1.9}, "charges_of_unlike_sites_e": {"C1": -1.98, "C2": -1.86}, "mean_basin_volumes_Å3": {"Ti": 9.0, "V": 10.3, "C": 12.3}}, "ground_state": {"method": "r²SCAN", "program": "our DFT code", "energy_above_hull_meV_per_atom": 89, "magnetic_order": "none"}, "notes_on_the_results": {"notes": ["The remaining notes are on the crystal's structure and ground state.", "The crystal lies 89 meV per atom above another structure of this formula, one from Alexandria in space group C2/m too but with its atoms arranged differently."]}, "run_times": {"this_property": ["Our DFT code, r²SCAN single point with Bader charges (7 atoms, 1,296 k-points): 11 s on 16 vCPUs (AMD EPYC)."]}}